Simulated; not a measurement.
{"formula": "Sr4Ca5", "space_group": "I4/mmm", "property": "surface energy and work function", "of": {"face": "(1 0 0)", "terminations": ["Sr2Ca, with 2 Ca at 2.00 Å beneath it as cut", "2 Ca, with Sr at 0.14 Å beneath it as cut"]}, "method": {"name": "r²SCAN on a slab", "program": "dft", "known_error": "In our r²SCAN tests on four faces of Fe and Ni, work functions were 0.25 to 1.0 eV too low, and Fe's mean surface energy matched measurement; other magnets' are untested."}, "notes": ["The slab was started in the crystal's magnetic order, and no other was tried at the face.", "The surface stress is rough: in our test on one face of a metal, it went from 0.8 to 1.9 N/m with the mesh and the thickness.", "The slab's two sides differ, so its energy and stress are their means, and any pair of numbers is in the order of the terminations.", "The slab is bare and stoichiometric. A learned potential (PET-OMat) chose its cut and starting positions, from which r²SCAN relaxed it, with its middle held. A reconstruction may have been missed, and no other thickness was tried."], "caution": "The crystal's structure or ground state is in some doubt; see the notes after the results.", "values": {"mean_surface_energy_J_per_m2": 0.49, "work_function_eV": [2.64, 2.7], "mean_tensile_surface_stress_averaged_over_directions_N_per_m": 0.2, "outer_atoms_move_out_from_slab_middle_A": [{"Sr": -0.01, "Ca": -0.13}, {"Ca": -0.17}]}, "structure": {"cell": {"a": 12.277, "c": 5.836}, "sites": [["Sr", "8i", 0.3252, 0, 0], ["Ca", "2a", 0, 0, 0], ["Ca", "8h", 0.3367, 0.3367, 0]], "relaxed_in": "r²SCAN", "starting_structure": "a calculated one from the Alexandria database", "slab": {"atoms": 18, "thickness_A": 12.3, "surface_cell": {"a": 5.84, "b": 12.28, "gamma": 90.0}}}, "ground_state": {"method": "r²SCAN", "program": "dft", "energy_above_hull_meV_per_atom": 26, "magnetic_order": "ferromagnetic", "kind_of_order_is_decided_in_this_method": false}, "notes_on_the_results": {"notes": ["The cut breaks 9.8 Sr–Ca (3.99 to 4.14 Å), 8.4 Ca–Ca (4.01 to 4.07 Å) and 7.0 Sr–Sr (4.21 to 4.29 Å) bonds per nm², for the two new faces together.", "Another cut of this face gives 0.49 J/m².", "The remaining notes are on the crystal's structure and ground state.", "The magnetic order is undecided, since the lowest states are too close to rank with confidence. DFT often gives a metal weak moments that the real one lacks, so this one's may not be real."]}, "run_times": {"this_property": ["The learned potential PET-OMat, first guess at the structure, which DFT may not use (9 atoms): 6 s on 4 vCPUs (Intel Xeon).", "The learned potential PET-OMat, screening and relaxations of candidate slabs, 4 runs (at most 96 atoms): from 21 s (1 face) to 89 s (13 faces) on 16 vCPUs, summing to 3.2 min.", "r²SCAN relaxation in a fixed cell, 6 runs (spin-polarised, cell with vacuum): from 2.7 min (18 atoms, 21 k-points, 4 steps) to 11 min (36 atoms, 12 k-points, 5 steps) on 16 vCPUs (Intel Xeon), summing to 37 min.", "r²SCAN single point, 16 runs: from 45 s (9 atoms, 480 k-points) to 20 min (36 atoms, 20 k-points, spin-polarised, cell with vacuum) on 16 vCPUs, summing to 2.1 h.", "Together these used 44 vCPU-hours.", "These runs were for 5 cuts of its faces together."]}}